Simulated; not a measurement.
{"formula": "TlF4", "space_group": "C2/m", "property": "band gap", "method": {"name": "HSE06, without phonons or spin–orbit coupling, but for the values that name the coupling", "program": "dft"}, "notes": ["The change that spin–orbit coupling makes to the gap is from HSE06 made self-consistent with it.", "Coordinates of k are in the reciprocal axes of the conventional cell."], "values": {"band_gap_eV": 4.37, "gap_type": "indirect", "valence_top_at": "zone-boundary point k = (0, 1, 0.5)", "conduction_bottom_at": "Γ", "least_direct_gap_eV": 4.58, "least_direct_gap_at": "Γ", "band_gap_with_spin_orbit_eV": 4.36, "least_direct_gap_with_spin_orbit_eV": 4.55}, "structure": {"cell": {"a": 6.077, "b": 10.423, "c": 5.036, "beta": 104.76}, "sites": [["Tl", "4g", 0, 0.1692, 0], ["F", "4i", 0.1205, 0, 0.8187], ["F", "4i", 0.4113, 0, 0.5669], ["F", "8j", 0.1702, 0.2789, 0.7402]], "relaxed_in": "r²SCAN+rVV10", "starting_structure": "a calculated one from the Open Quantum Materials Database"}, "ground_state": {"method": "r²SCAN+rVV10", "program": "dft", "energy_above_hull_meV_per_atom": 127, "band_gap_eV": 2.99, "band_gap_with_spin_orbit_eV": 2.99, "magnetic_order": "none"}, "notes_on_the_results": {"on_the_method": {"known_error": "In our tests on ten ionic halides to which it gave 4 to 6 eV, HSE06 was 1.1 to 2.6 eV narrower than the measured band gap."}}, "run_times": {"this_property": ["HSE06 single point with band energies (10 atoms, 80 k-points, bands at 4 k-points): 11 s on 16 vCPUs (AMD EPYC).", "HSE06 single point (10 atoms, 24 k-points): 8 s on 16 vCPUs (Intel Xeon).", "HSE06+SOC single point (10 atoms, 24 k-points): 21 s on 16 vCPUs (AMD EPYC).", "Together these used 11 vCPU-minutes."]}}